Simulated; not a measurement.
{"formula": "Co4Al3Ge", "space_group": "Pmmm", "property": "barrier to an atom's migration", "of": {"atom": "Co", "mechanism": "interstitial", "path": "the easiest that leads in all three directions"}, "method": {"name": "r²SCAN in a supercell, on paths from nudged elastic bands in the learned potential PET-OMat", "program": "The DFT code, with UPET 0.3.1 and ASE 3.30 for the paths", "known_error": ""}, "notes": ["The barrier is the least energy, above the lowest form of one isolated interstitial, at which the hops that were found join into one network in three directions. The energy to make the interstitial, its binding to other defects, and zero-point motion are left out.", "The supercell has 64 atoms and repeats every 9.9 Å, with the crystal's lattice held. The interstitial is neutral, since the crystal is a metal.", "The potential's own figures and the hops' lengths come from structures that the learned potential PET-OMat relaxed and DFT didn't. The potential was trained on PBE.", "Within one search, any second potential only recalculates the energies, with no atom moved, and its figures aren't given here.", "An element's sites are numbered in the order in which the structure lists them.", "The search follows a limited number of forms and hops, and can miss a lower path.", "Fixed settings of the search for hops, unless a run says otherwise: BFGS relaxes the defect's forms to 0.015 eV/Å or for 150 steps, whichever comes first. Each hop is first relaxed halfway along, in up to 5 of the roomiest ways past the atoms in between. Only hops that may bear on a barrier, and a few more, get a band, by one of those ways. Another way gets one only if its middle lies below that band's top, so a lower way can be missed. A band starts with 5 to 9 images between its ends, and has springs of 1 eV/Å² and the improved tangent. FIRE moves it to 0.3 eV/Å or for 25 steps, and then, with its top image climbing and looser limits for the others, to 0.04 eV/Å or for 80 steps. A band that passes a resting place is split there. A top image that hasn't settled is then moved on its own, by BFGS. A hop is given up if its ends relax to other places, if over 0.12 eV/Å is left on its top image, or if an atom jumps over 2.2 Å between images. In a larger cell BFGS relaxes each form and saddle to 0.01 eV/Å or for 110 steps, with a saddle kept from moving along its unstable mode, or along its band if none is found. It counts as lost there if its fastest atom's distance to one of its 4 nearest neighbours changes by over 0.3 Å. Any band still running 120 minutes into the search is stopped, and so is any relaxation at 180 minutes.", "Fixed settings of the denser bands in PET-OMat: up to 12 hops that still have no saddle, and may decide the easiest path or the barrier that was asked for, get such bands from two starts, and keep the lower. Those have 7 to 35 images between their ends, whatever number the run has set, and springs of 5 eV/Å². FIRE moves them whole for up to 250 steps, and only then do their top images climb, by BFGS. They are given up 220 minutes into the search, and in this potential the search's other two limits on time are 180 minutes longer than usual.", "Fixed settings of DFT's correction of a hop: it takes up to 10 quasi-Newton steps, which start from the potential's force constants and move no atom over 0.2 Å. They end once the next is predicted to change the energy by under 0.02 eV, or 0.06 after the last that is allowed, and that change is added. A saddle whose first forces reach 0.15 eV/Å (rms) is also tested by a step off it, if any step is left.", "The remaining notes are on the crystal's structure and ground state.", "r²SCAN puts the magnetic metals Cr, Fe and Co too low in energy beside many of their compounds, so one that has been made can seem unstable, most of all where that element is among its competing phases.", "r²SCAN can give a metal moments that are too large, or that the real one lacks, and can choose the wrong order."], "caution": "Some of these results are doubtful; see the notes after them.", "values": {"barrier_in_all_three_directions_eV": 0.89, "hops_calculated_in_DFT": [{"between": "form C and form D", "atoms_move_by_Å": [1.43, 1.04, 0.97], "saddle_above_the_lowest_form_eV": 0.68}, {"between": "form D and form D", "atoms_move_in_step": false, "atoms_move_by_Å": [2.24, 2.24, 0.93, 0.93], "saddle_above_the_lowest_form_eV": 0.88}, {"between": "form A and form C", "atoms_move_by_Å": [1.74, 0.98], "saddle_above_the_lowest_form_eV": 0.89}, {"between": "form A and form D", "atoms_move_by_Å": [2.51, 1.04], "saddle_above_the_lowest_form_eV": 0.89}, {"between": "form D and form D", "atoms_move_in_step": false, "atoms_move_by_Å": [2.01, 0.93, 0.93], "saddle_above_the_lowest_form_eV": 0.94}], "energy_above_the_lowest_form_eV": {"the form that turned up along a path": 0.0, "form A": 0.0, "form B": 0.05, "form C": 0.28, "form D": 0.38}, "neighbours_of_the_atom_that_moves_farthest": {"at_the_limiting_saddle": "2 Co at 1.98 to 2.08 Å, 1 Ge at 2.03 Å and 1 Al at 2.14 Å", "nearest_other_atom_there": "Ge at 2.40 Å"}, "by_the_learned_potential_alone": {"barrier_in_all_three_directions_without_size_correction_eV": null, "energies_along_the_limiting_hop_without_size_correction_eV": [0.06, 0.11, 0.24, 0.53, 0.79, 0.52, 0.17], "limiting_hop_bows_by_Å": 0.7}}, "structure": {"cell": {"a": 2.887, "b": 3.994, "c": 7.982}, "sites": [["Co", "1a", 0, 0, 0], ["Co", "1c", 0, 0, 0.5], ["Co", "2r", 0, 0.5, 0.2565], ["Al", "1f", 0.5, 0.5, 0], ["Al", "2s", 0.5, 0, 0.2448], ["Ge", "1h", 0.5, 0.5, 0.5]], "relaxed_in": "r²SCAN", "starting_structure": "a calculated one from the Alexandria database"}, "ground_state": {"method": "r²SCAN", "program": "dft", "energy_above_hull_meV_per_atom": 27, "magnetic_order": "antiferromagnetic"}, "notes_on_the_results": {"notes": ["As the potential relaxes it in this supercell, without DFT, the interstitial can rest in several forms. The lowest turned up only along one of the paths, and is at (0.50, 0.14, 0.50), with 2 Co at 2.05 Å, 1 Ge at 2.08 Å and 2 Al at 2.23 Å. Form A, which is 0.06 eV higher, is at (0.50, 0.00, 0.46), with 2 Co at 2.05 Å, 2 Al at 2.08 to 2.37 Å and 2 Ge at 2.21 to 2.25 Å. Form B, which is 0.12 eV higher, is a pair of Co atoms 1.97 Å apart, in place of one on a site of Co2. Form C, which is 0.17 eV higher, is a pair of Co atoms 1.95 Å apart, in place of one on a site of Co2. Form D, which is 0.22 eV higher, is a pair of Co atoms 1.97 Å apart, in place of one on a site of Co3.", "As the potential relaxes it, form A has equivalent places 0.7 Å apart, which the search counts as one. No saddle was sought for the step between them, so if the path needs that step, the barrier may be higher.", "The barrier isn't corrected for the strain between the defect and its periodic copies, which is often worth 0.1 eV. The potential's correction, from a cell of 320 atoms (16.0 Å), wasn't applied, since not every form and saddle could be followed into that cell. With the larger cell's energies, the potential's own barrier would go from 0.79 to 0.85 eV. No elastic band was run there, and its forms and saddles were only relaxed again, so one of them may have turned into another.", "The supercell's net moment is 2.3 μB with the interstitial at rest, and 0.2 at the saddle, where the moving Co has 0.6. Each was started from one pattern of spins, and other states of the spins or orbitals, which weren't searched, could shift the barrier. Hops that differ only in the spins of their two sites count as one, so another of them may be lower.", "On the potential's interstitial and saddle, r²SCAN found forces of 0.09 eV/Å (rms). Relaxing them in r²SCAN moved atoms by up to 0.16 Å. That took 1 step for the interstitial and 1 step for the saddle.", "Of 19 candidate hops, the potential has a finished band for 14. The search dropped 4 of the 19 beforehand, for lying over about 5 eV halfway or for sliding to another resting place. With no correction for the cell's size, it has the limiting hop's top at 0.79 eV. The lowest hops that this calculation left to the potential are one from form A to form B, of 0.94 Å along a, with its top at 0.12 eV; one from form B to form C, in which the interstitial only turns in place, 2 atoms moving by 1.42 and 1.35 Å, at 0.79 eV; one from form B to form D, in which 4 atoms move, but not in step, by 2.24, 1.86, 1.04 and 0.94 Å, at 0.79 eV. Those with no finished band include one from form D to form D, in which 3 atoms move, by 2.89, 0.93 and 0.93 Å, whose roughly relaxed middle lies at 0.95 eV.", "The easiest path, which crosses the crystal along a, takes 0.05 eV, by a calculation that rests partly on structures which only the potential relaxed.", "The potential's own barrier has no value, since the interstitial's forms shift against each other by 0.35 eV between supercells of 64 and 320 atoms. Taken as they stand, its energies give 0.79 eV in this supercell. PET-OMat takes no spins as input, and learned mostly from parallel ones.", "The remaining notes are on the crystal's structure and ground state.", "In its magnetic order, a distortion strains the crystal by up to 1.4%, which is averaged out in the structure that is given."]}, "run_times": {"this_property": ["The learned potential PET-OMat, relaxations and nudged elastic bands for an interstitial's hops, then single points of the smaller cell in MACE-MPA-0 (65 atoms, at least 14 paths, minima and saddles relaxed again with 321 atoms): 67 min on 16 vCPUs (AMD EPYC).", "The learned potential PET-OMat, finite-difference Hessian to precondition DFT's steps, 10 runs (65 atoms): 39 to 57 s each on 4 vCPUs (AMD EPYC), summing to 7.9 min.", "r²SCAN single point, 22 runs (65 atoms, 72 k-points, spin-polarised): 2.7 to 7.0 min each on 16 vCPUs (AMD EPYC), summing to 96 min.", "Together these used 44 vCPU-hours."]}}